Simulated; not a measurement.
{"formula": "Rb3Pr3P4S16", "space_group": "P-1", "property": "point defect", "of": {"defect": "S vacancy", "site": ["S", "2i", 0.2732, 0.0803, 0.7038]}, "method": {"name": "DD-RSH-CAM supercell at one k-point, with the atoms held where r²SCAN+rVV10 left them after a search in PBEsol, and corrected for its size", "program": "VASP 6.6.1, with our DFT code for the band gap and the permittivities, and pydefect 0.10.1 for the correction", "known_error": "Seven anion vacancies' levels were 0.2 eV from measured ones on average."}, "notes": ["The remaining notes are on the crystal's structure and ground state.", "Pr is calculated as trivalent, with its 4f electrons held in the core, so their moment and levels are left out. Its PAW file is pslibrary's, regenerated with an added f projector that was set by agreement with VASP.", "The gap in r²SCAN+rVV10 is usually too narrow, but the 4f levels that are left out, above all Pr's and Tb's, can really lie inside a wide gap, and make the real one narrower still."], "caution": "Some of these results are doubtful; see the notes after them.", "values": {"host_band_gap_eV": 4.15, "stable_charges": [2, 1, 0], "further_charges_may_be_stable": true, "transition_levels": [{"charges": "+2/+1", "above_valence_band_eV": 0.91, "below_conduction_band_eV": 3.24}, {"charges": "+1/0", "above_valence_band_eV": 1.42, "below_conduction_band_eV": 2.73}]}, "structure": {"cell": {"a": 9.267, "b": 10.505, "c": 14.499, "alpha": 83.52, "beta": 87.93, "gamma": 80.34}, "sites": [["Rb", "2i", 0.1105, 0.1901, 0.2537], ["Rb", "2i", 0.231, 0.4207, 0.6492], ["Rb", "2i", 0.2934, 0.9181, 0.923], ["Pr", "2i", 0.2462, 0.4685, 0.9978], ["Pr", "2i", 0.2571, 0.7193, 0.2644], ["Pr", "2i", 0.2681, 0.9836, 0.5254], ["P", "2i", 0.0329, 0.2791, 0.9021], ["P", "2i", 0.0528, 0.7465, 0.489], ["P", "2i", 0.4944, 0.4281, 0.1848], ["P", "2i", 0.4928, 0.0647, 0.6853], ["S", "2i", 0.0011, 0.6839, 0.9612], ["S", "2i", 0.0589, 0.9133, 0.3959], ["S", "2i", 0.0581, 0.876, 0.1244], ["S", "2i", 0.0752, 0.5581, 0.1751], ["S", "2i", 0.1279, 0.5891, 0.4228], ["S", "2i", 0.1569, 0.2522, 0.4667], ["S", "2i", 0.1799, 0.747, 0.6011], ["S", "2i", 0.252, 0.2593, 0.883], ["S", "2i", 0.2732, 0.0803, 0.7038], ["S", "2i", 0.2862, 0.6311, 0.8281], ["S", "2i", 0.3957, 0.9414, 0.1949], ["S", "2i", 0.3943, 0.2885, 0.1389], ["S", "2i", 0.43, 0.4662, 0.314], ["S", "2i", 0.4436, 0.6016, 0.0959], ["S", "2i", 0.4476, 0.1016, 0.3789], ["S", "2i", 0.4511, 0.7852, 0.4058]], "relaxed_in": "r²SCAN+rVV10", "starting_structure": "a measured one from the Crystallography Open Database"}, "ground_state": {"method": "r²SCAN+rVV10", "program": "our DFT code", "energy_above_hull_meV_per_atom": 0, "magnetic_order_without_4f_moments": "none"}, "notes_on_the_results": {"notes": ["Charges from +2 to 0 were calculated, in a supercell of 104 atoms whose images lie 12.8 Å apart. There, at one mean-value k-point, away from Γ, VASP relaxed seven defect structures with PBEsol, and then, with r²SCAN+rVV10, the best at each charge that the defect held. A relaxation stops, often at its first step in the second functional, once it is predicted to gain under 4 meV more in the first or 8 meV in the second, and that gain is counted. One that runs out of steps may have up to 50 meV left. The size correction (after Kumagai and Oba) uses a static permittivity of 6.2 to 9.6 by axis. Of three sites it is on the one that is lowest at a charge of +2, by 0.07 and 0.58 eV in PBEsol. Its other charges were started only there, and on another site its levels may differ. Of the 16 sites that S has, only three were calculated.", "VASP then ran DD-RSH-CAM on three of the defect's structures and on the perfect cell, with the atoms held. Those are the states that were stable in r²SCAN or might become so, and the hybrid hasn't tested any other charge. The valence-band top is the perfect cell's highest level, moved by r²SCAN's step from its k-point to the true top, and the gap of 4.1 eV is DD-RSH-CAM's by our DFT code. The 4f electrons of Pr are held in the core, so any band edge, level or trapping that they would bring is left out. DD-RSH-CAM's share of exact exchange falls from 100% at short range to 23% at long range, which is the inverse of the crystal's electronic permittivity, and is half way between at 0.4 Å.", "As the Fermi level rises through the gap, the defect's charge goes from +2 to +1, then 0. (+2/+1) lies 0.91 eV above the valence-band top and 3.24 eV below the conduction-band bottom. (+1/0) lies 1.42 eV above the valence-band top and 2.73 eV below the conduction-band bottom. No negative state was found to be stable in the gap.", "Counting from the valence-band top, the study from r²SCAN+rVV10's energies, in HSE06's gap of 3.3 eV, has (+2/+1) at 0.38 eV; (+1/0) at 0.87 eV. That puts (+2/+1) 2.89 eV and (+1/0) 2.40 eV below HSE06's conduction-band bottom.", "At a charge of +2, its nearest P (at first 2.02 Å away) moves about 0.5 Å outwards. At a charge of +1, with one unpaired electron and 94% of the atoms' spin on one P and three S, its nearest P (at first 2.02 Å away) moves about 0.1 Å outwards. At a charge of 0, its nearest P (at first 2.02 Å away) moves about 0.2 Å inwards.", "No run was made at a negative charge, since the search stops where PBEsol shows no level of the defect's own for more electrons, so such a state isn't ruled out.", "In the study in r²SCAN, the last hole at a charge of +2 is bound hardly more deeply, if at all, than one that traps itself in the perfect crystal, which gains 0.24 eV with its self-interaction avoided. So it may belong or pass to the host, and that charge may not be stable."]}, "run_times": {"this_property": ["Our DFT code, r²SCAN DFPT permittivity and Born charges with their ground state (52 atoms, 12 k-points, 16-point k-mesh for the field's response in a reduced basis): 17 min on 16 vCPUs (Intel Xeon).", "Our DFT code, RPA@r²SCAN dielectric matrix at one q-point with its ground state (52 atoms, 1 k-point, 5,767 empty bands, 100 eV screening cutoff): 36 min on 16 vCPUs (Intel Xeon).", "Our DFT code, DD-RSH-CAM single point (52 atoms, 4 k-points): 13 min on 32 vCPUs (Intel Xeon).", "Our DFT code, DD-RSH-CAM's screened stand-in single point with band energies (52 atoms, 4 k-points, bands at 3 k-points): 16 min on 32 vCPUs (Intel Xeon).", "Our DFT code, r²SCAN single point, 2 runs (52 atoms): 21 s (8 k-points) and 33 s (32 k-points) on 16 vCPUs (Intel Xeon).", "Our DFT code, r²SCAN single point with band energies, 4 runs (52 atoms): from 17 s (18 k-points, bands at 4 k-points) to 90 s (8 k-points, bands at 41 k-points) on 16 vCPUs (Intel Xeon), summing to 3.5 min.", "Our DFT code, HSE06 single point with band energies (52 atoms, 4 k-points, bands at 3 k-points): 13 min on 32 vCPUs (Intel Xeon).", "Our DFT code, r²SCAN DFPT Γ-point phonons, permittivity and Born charges with their ground state (52 atoms, 12 k-points, 16-point k-mesh for the field's response in a reduced basis): 2.4 h on 16 vCPUs (AMD EPYC).", "pydefect, finite-size charge corrections, 10 runs: 2 to 3 s each on 4 vCPUs, summing to 21 s.", "Its runs, timed or not, include those on the perfect crystal, and the semilocal search for the defect's structures."]}}